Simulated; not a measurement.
{"formula": "C8H10Cl2O2Ru", "space_group": "P-1", "property": "orbital make-up of the electronic states", "method": {"name": "r²SCAN+rVV10, with Löwdin's projections of the states", "program": "our DFT code", "known_error": "In our tests on 61 crystals, our DFT code and VASP agreed within 0.05 eV on a centre and 1 point on a share nine times in ten, but another choice of orbitals often changes a share by 10 to 60% of itself, and typically moves a centre by 0.1 eV, or by 0.3 for an early metal's d and 0.7 for a metal's p."}, "notes": ["Our DFT code projects the states on free atoms' orbitals, made orthogonal by Löwdin's method, and our own script averages over energy, so counts and shares are approximate.", "A shell's centre is the mean energy of the middle 80% of its filled states, over all its element's atoms, and its marks are the means around their 10% and 90% points. Its count includes its share of the bonds, so a formally empty shell has one too.", "Energies are from the valence-band top, and states are counted down to −12 eV. A shell may have gaps between its marks, so its centre is a mean and needn't be a level. Weight in a distant band can pull a mark far out, and the centre too.", "The shares of the highest filled and the lowest empty state are means over any states that are degenerate with them. Those within 0.3 eV can differ, since a flatter band nearby can outweigh that state.", "The rest of the states lies in shells that aren't named, such as most elements' outer s, or in no orbital, as between the atoms. Most metals' empty p shells aren't projected on, so their neighbours' counts and shares take in part of that weight.", "The remaining notes are on the crystal's structure and ground state.", "In a crystal of molecules, the gap in r²SCAN+rVV10 was typically 35 to 45% narrower than by G₀W₀ in our tests."], "caution": "Some of these results are doubtful; see the notes after them.", "structure": {"cell": {"a": 5.94, "b": 9.633, "c": 9.606, "alpha": 115.67, "beta": 108.65, "gamma": 93.11}, "sites": [["Ru", "2i", 0.1107, 0.2176, 0.1062], ["H", "2i", 0.0072, 0.4931, 0.3592], ["H", "2i", 0.1626, 0.8226, 0.3216], ["H", "2i", 0.1217, 0.5372, 0.1495], ["H", "2i", 0.1845, 0.0928, 0.4307], ["H", "2i", 0.2159, 0.3411, 0.7729], ["H", "2i", 0.2236, 0.1401, 0.7156], ["H", "2i", 0.3859, 0.774, 0.848], ["H", "2i", 0.4395, 0.41, 0.053], ["H", "2i", 0.4543, 0.2334, 0.5976], ["H", "2i", 0.5095, 0.1815, 0.3606], ["C", "2i", 0.1481, 0.442, 0.3197], ["C", "2i", 0.1513, 0.2197, 0.6678], ["C", "2i", 0.217, 0.469, 0.2039], ["C", "2i", 0.2634, 0.3457, 0.3853], ["C", "2i", 0.2554, 0.2088, 0.5413], ["C", "2i", 0.3959, 0.3981, 0.149], ["C", "2i", 0.4345, 0.2664, 0.3246], ["C", "2i", 0.4987, 0.2947, 0.2078], ["O", "2i", 0.1073, 0.8217, 0.4066], ["O", "2i", 0.1832, 0.327, 0.4919], ["Cl", "2i", 0.1468, 0.9814, 0.8835], ["Cl", "2i", 0.2517, 0.7868, 0.1044]], "relaxed_in": "r²SCAN+rVV10", "starting_structure": "a measured one from the Crystallography Open Database"}, "values": {"filled_shells": {"Ru 4d": {"electrons_per_atom": 6.7, "centre_eV": -1.7, "lower_mark_eV": -5.0, "upper_mark_eV": -0.2}, "H 1s": {"electrons_per_atom": 0.7, "centre_eV": -6.43, "lower_mark_eV": -10.5, "upper_mark_eV": -2.8}, "C 2p": {"electrons_per_atom": 2.8, "centre_eV": -5.97, "lower_mark_eV": -10.1, "upper_mark_eV": -2.6}, "O 2p": {"electrons_per_atom": 4.5, "centre_eV": -4.65, "lower_mark_eV": -9.2, "upper_mark_eV": -1.3}, "Cl 3p": {"electrons_per_atom": 5.5, "centre_eV": -2.65, "lower_mark_eV": -4.3, "upper_mark_eV": -0.8}}, "shares_within_0.3_eV_of_the_valence_band_top_percent": {"Ru 4d": 57, "Cl 3p": 27, "C 2p": 12, "O 2p": 2, "H 1s": 1, "the rest": 2}, "shares_within_0.3_eV_of_the_conduction_band_bottom_percent": {"Ru 4d": 55, "C 2p": 24, "Cl 3p": 12, "O 2p": 3, "H 1s": 1, "the rest": 6}, "shares_of_the_highest_filled_state_percent": {"Ru 4d": 57, "Cl 3p": 33, "C 2p": 8, "H 1s": 1, "the rest": 2}, "shares_of_the_lowest_empty_state_percent": {"Ru 4d": 56, "C 2p": 23, "Cl 3p": 11, "O 2p": 2, "H 1s": 1, "the rest": 7}}, "ground_state": {"method": "r²SCAN+rVV10", "program": "our DFT code", "energy_above_hull_meV_per_atom": 176, "magnetic_order": "none"}, "notes_on_the_results": {"notes": ["What a shell has below the lowest energy that is counted, as in the 2s bands of N, O and F, is left out, so its count can be short. That limit may run through a band here, so the marks and centres of H 1s and C 2p may depend on it."]}, "run_times": {"this_property": ["Our DFT code, r²SCAN+rVV10 single point with density of states (46 atoms, 45 k-points, 490-point k-mesh for the density of states): 1.8 min on 16 vCPUs (AMD EPYC)."]}}